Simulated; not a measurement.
{"formula": "InGaP2", "space_group": "P-4m2", "property": "point defect", "of": {"defect": "In vacancy"}, "method": {"name": "HSE06 supercell at one k-point, with the atoms relaxed from where r²SCAN left them after a search in PBEsol, and corrected for its size, with r²SCAN's changes of energy in a larger supercell of 96 atoms", "program": "VASP 6.6.1, with our DFT code for the band gap and the permittivities, and pydefect 0.10.1 for the correction", "known_error": "This sort of defect wasn't checked systematically, but donors' levels deeper than 0.1 eV were 0.3 eV from measured ones on average, and anion vacancies' 0.5 eV; those tests had no larger supercell and no relaxation in the hybrid."}, "notes": ["Charges from +3 to −3 were calculated, in a supercell of 48 atoms whose images lie 10.6 Å apart. There, at one mean-value k-point, away from Γ, VASP relaxed 33 defect structures with PBEsol, and then, with r²SCAN, the best at each charge that the defect held. A relaxation stops, often at its first step in the second functional, once it is predicted to gain under 4 meV more in the first or 8 meV in the second, and that gain is counted. One that runs out of steps may have up to 50 meV left. The size correction (after Kumagai and Oba) uses a static permittivity of 12.2 to 12.3 by axis.", "At a charge of −1 or above, the vacancy's holes can bond the anions around it in many ways. So further starting structures brought those anions together, or moved one towards the empty site. The most promising new structures, if any, were also relaxed in r²SCAN, and count where it finds them clearly lower. A still lower one isn't ruled out.", "The remaining notes are on the crystal's structure and ground state.", "The gap in r²SCAN is typically 20 to 30% too narrow, by our tests."], "caution": "Some of these results are doubtful; see the notes after them.", "structure": {"cell": {"a": 4.002, "c": 5.718}, "sites": [["In", "1a", 0, 0, 0], ["Ga", "1c", 0.5, 0.5, 0.5], ["P", "2g", 0, 0.5, 0.2714]], "relaxed_in": "r²SCAN", "starting_structure": "an ordered model of a disordered alloy, made by putting other elements into a structure from the Materials Project or the Crystallography Open Database and relaxing it with the learned potential PET-OMat"}, "values": {"host_band_gap_eV": 1.76, "stable_charges": null, "transition_levels": [{"charges": "+3/+1", "above_valence_band_eV": null, "below_conduction_band_eV": null}, {"charges": "+1/-2", "above_valence_band_eV": 1.03, "below_conduction_band_eV": 0.73}, {"charges": "-2/-3", "above_valence_band_eV": 1.11, "below_conduction_band_eV": 0.65}]}, "ground_state": {"method": "r²SCAN", "program": "our DFT code", "energy_above_hull_meV_per_atom": 29, "magnetic_order": "none"}, "notes_on_the_results": {"notes": ["VASP then relaxed the perfect cell and seven of the defect's structures in HSE06, on the same lattice. The perfect cell's atoms moved by up to 0.01 Å, which gained 0.00 eV, and the defect's structures were given the same moves beforehand. The valence-band top is the perfect cell's highest level, moved by r²SCAN's step from its k-point to the true top. The gap of 1.76 eV is HSE06's by our DFT code on r²SCAN's structure, plus the 0.01 eV by which relaxing widened it at the cell's k-point.", "A hybrid can put a charge's structures and spins in another order than r²SCAN does, and tends to favour bonds between anions. So any other one that r²SCAN had relaxed was to be repeated too, if by r²SCAN's differences of energy it would come within 0.5 eV of being stable in HSE06, or within 0.8 eV where it has more such bonds than r²SCAN's choice. That added one relaxation, at a charge of −1, but that changes none of the stable states. These states were compared only in the first supercell.", "With r²SCAN, VASP also relaxed the states that are stable or nearly so in a larger supercell, of 96 atoms whose images lie 14.0 Å apart, and corrected them likewise. That changed their energies by +0.09 eV at +3, 0.00 eV at +2, +0.01 eV at +1, −0.09 eV at 0, +0.10 eV at −1, −0.02 eV at −2 and −0.13 eV at −3. HSE06 wasn't run in that cell, and its energies at those charges are given the same changes. A still larger cell might move a level by up to as much again, either way.", "The level (+1/−2) lies 1.03 eV above the valence-band top and 0.73 eV below the conduction-band bottom. It takes more than one electron at once, but a charge between may be stable, so a negative U isn't shown. (−2/−3) lies 1.11 eV above the valence-band top and 0.65 eV below the conduction-band bottom.", "At a charge of −3, its 4 nearest P (at first 2.53 Å away) move about 0.25 Å inwards. At a charge of −2, with one unpaired electron and 69% of the atoms' spin on two P, its 4 nearest P (at first 2.53 Å away) move about 0.2 Å inwards. At a charge of +1, one P atom nearby moves 2.6 Å, into the empty site, and then has 3 P at 2.24 to 2.30 Å. At a charge of +3, one P atom nearby moves 2.5 Å, into the empty site, and then has 3 P at 2.24 to 2.29 Å.", "The defect's own relaxation in HSE06 gained 0.01 eV at +3, 0.00 eV at +2, 0.02 eV at +1, 0.01 eV at 0, 0.00 eV at −1, 0.00 eV at −2 and 0.00 eV at −3.", "The following capture's numbers are only for information, and aren't settled, since one of its two states isn't counted as stable. At a charge of −1 the defect can capture an electron from the conduction-band bottom, which frees 1.05 eV. The atoms then move, by 2.6 amu^½ Å in mass-weighted distance, and give 0.23 eV to phonons, so the emission peaks at 0.82 eV. Of that relaxation, 0.05 eV is the correction for the cell's size, mostly for the ions' polarisation beyond it. The motion and its forces are only those within the cell. By the forces that set off that motion, the phonons' mean energy is 25 meV, and so the Huang–Rhys factor is 9.1. That makes the band 0.18 eV wide at half its height in the cold, and 0.26 eV at 300 K. The two states' parabolas cross 0.75 eV up, which is the classical barrier to capture without light. Any error in HSE06's gap passes into these energies. This capture is at the level (−1/−2), 0.71 eV above the valence-band top and 1.05 eV below the conduction-band bottom. That isn't among the levels above, since the state at a charge of −1 misses being stable by 0.31 eV where it comes nearest. In that state, with two unpaired electrons and 71% of the atoms' spin on four P, its 4 nearest P (at first 2.53 Å away) move about 0.2 Å inwards.", "Each charge's spin was chosen at a k-point that splits degenerate levels, and in PBEsol unless another came close there, so a higher one may be the true one. At a charge of +1 and +3 it has in effect become P on In's site beside a vacancy of P. No barrier to that change was calculated, so a plain vacancy may persist, with other levels. Only the nearest neighbours are listed, so longer bonds may be left out.", "The charge −2 is stable by only 0.06 eV, which is within this method's error, so it may not be stable at all.", "Separate calculations, on this crystal or similar ones, suggest that, at a charge of +1 or 0, the vacancy may have a lower structure than this search found. So the values that this is estimated to change most aren't given, and others may be off by some tenths of an eV. The other values and notes are for the structures that were found, which may persist behind a barrier that wasn't calculated.", "The remaining notes are on the crystal's structure and ground state.", "Another structure of this formula, one from Alexandria in space group I-42d, lies 17 meV per atom below the crystal."]}, "run_times": {"this_property": ["Our DFT code, r²SCAN single point (4 atoms, 96 k-points): 8 s on 4 vCPUs (Intel Xeon Platinum 8488C).", "Our DFT code, HSE06 single point with band energies (4 atoms, 245 k-points, bands at 1 k-point): 27 s on 16 vCPUs (AMD EPYC).", "Our DFT code, r²SCAN single point with band energies (4 atoms, 245 k-points, bands at 4 k-points): 6 s on 4 vCPUs (AMD EPYC).", "Our DFT code, r²SCAN DFPT Γ-point phonons, permittivity and Born charges with their ground state (4 atoms, 256 k-points, 864-point k-mesh for the density and further k-points of its own for the field's response): 58 s on 4 vCPUs (Intel Xeon 6975P-C).", "pydefect, finite-size charge corrections, 53 runs: 2 to 4 s each on 4 vCPUs, summing to 2.3 min.", "Its runs, timed or not, include those on the perfect crystal, and the semilocal search for the defect's structures."]}}